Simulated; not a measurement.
{"material": "Tl(0001) on MgCO₃(10−14) (calcite structure)", "family": "metal films on oxides and halides", "design": {"metal": "Tl(0001)", "substrate": "MgCO3(10-14)"}, "interface": "Tl(0001) on MgCO₃(10−14) (calcite structure)", "metal_structure": "hcp", "model": "A clean film on a clean face, at 0 K. It is strained to a common cell with at least six of its atoms to a layer, and never to a smaller one or a multiple of that, even where the two lattices match, so it usually meets the face at many different sites. The work of adhesion is the work to part them, or twice the metal's surface energy if that is less. The contact angle follows from it by the Young–Dupré equation.", "method": "r²SCAN+rVV10 with PAW, in the DFT code. The learned potential PET-MAD searched for the face's reconstruction and the film's placing, and DFT relaxed the lowest that it found, with the ceramic's lower half held and the film's outer layers rigid. There is no dipole correction. Each material's crystal, the ceramic's surface energy and the metal's were calculated once beforehand, and aren't among this design's timed runs. The crystals are from the DFT code, and a surface energy whose method isn't given above is from the DFT code.", "check_against_measurements": {"summary": "The work of adhesion was compared with published wetting, mostly read at second hand (Harding 1970, Ogino 1973, Li 1992, Gladkikh 2015, and others). Nearly all is of liquid drops, whose works were divided by 0.78, the median ratio of the liquids' measured tensions to the calculated surface energies. On 46 pairs, changes were 0.73 J/m² off, against 0.84 for predicting none, but changes of substrate alone were no better than predicting none, and Fe, Co and Ni on silica came out about 1 J/m² too low. So the least change is supported only for a change of metal. A single contact angle, fitted to all pairs, does better, at 0.60. Pairs that reacted in the laboratory were left out, though some are allowed here, such as Ti on MgO. The angle was not scored, and the height and the barrier are unchecked. Three pairs that were found later, on Y₂O₃ and BaTiO₃, were missed by 0.4 to 0.6 J/m², and leave those figures nearly as they are. Only 16 of the listed crystals were compared, so the rest are unchecked, as are films of Sb, Bi and compounds.", "properties": {"work of adhesion": {"bar": "missed, with an error in a change of 0.73 J/m² where at most 0.45 was allowed, and 73% of signs right where 80% were needed", "least_change_taken_as_resolved": "0.8 J/m²"}}, "failed": {"a work of adhesion's change between two substrates": "an error in a change of 0.68 J/m², against a bar of 0.45 and 0.60 for predicting no change"}}, "known_limit": "The work to part is the strained film's, while the metal's surface energy is the unstrained one. The contact angle, the cap on the work of adhesion and any interface energy therefore mix the two, and may be biased where the strain changes the film's area by over 5%, as it does in this cell. The size of that bias wasn't calculated.", "work_of_adhesion_J_per_m2": 0.3, "work_to_part_J_per_m2": 0.3, "work_to_part_before_sides_relax_J_per_m2": 0.31, "work_to_part_by_PET_MAD_J_per_m2": 0.24, "given_back_as_sides_relax_J_per_m2": {"film": 0.0, "ceramic": 0.0}, "contact_angle_degrees": null, "metal_surface_energy_J_per_m2": 0.47, "ceramic_surface_energy_mean_of_both_faces_J_per_m2": 0.78, "first_layer_above_highest_ceramic_atom_angstrom": 2.85, "first_layer_to_nearest_ceramic_atom": {"Tl–O": {"least_angstrom": 3.0, "mean_angstrom": 3.3, "film_atoms": 12, "film_atoms_near_the_least": 6, "near_means_within_angstrom": 0.35}, "Tl–Mg": {"least_angstrom": 3.72, "mean_angstrom": 4.03, "film_atoms": 12, "film_atoms_near_the_least": 8, "near_means_within_angstrom": 0.35}, "Tl–C": {"least_angstrom": 3.59, "mean_angstrom": 3.86, "film_atoms": 12, "film_atoms_near_the_least": 7, "near_means_within_angstrom": 0.35}}, "in_the_top_angstrom_of_a_cell_of_the_bare_face": "4 O, 2 C and 2 Mg", "area_angstrom2": 134.7, "film_principal_strains": [0.0435, 0.0206], "angle_as_laid_between_film_shortest_in_plane_bond_and_face_shortest_repeat_degrees": 30.6, "k_mesh": [4, 2, 1], "electron_barrier_with_HSE06_edges_eV": 2.03, "ceramic_HSE06_gap_on_its_mesh_eV": 7.18, "barrier_range_over_the_middle_atoms_eV": 0.12, "barrier_definition": "The bulk's HSE06 conduction edge, lined up on the electrostatic potential at the slab's middle atoms, less the slab's r²SCAN+rVV10 Fermi level. The range is the span of those atoms' line-ups. That span is between single sites of a thin, relaxed slab, and isn't the mean's error. In 173 test designs the innermost atoms alone moved the mean by at most about 0.25 eV.", "crystals": ["MgCO₃ is indexed in R-3c, with a = 4.626 Å, c = 14.847 Å, as DFT relaxed it. It started from the Crystallography Open Database's entry 9000971, which PET-MAD relaxed first."], "structure_relaxed_by_PET_MAD": {"cell_angstrom": [[-6.146, -3.904, 0.0], [9.921, -15.618, 0.0], [0.0, 0.0, 31.845]], "elements": ["O", "O", "O", "O", "O", "O", "O", "O", "Mg", "Mg", "Mg", "Mg", "C", "C", "C", "C", "Mg", "Mg", "Mg", "Mg", "O", "O", "O", "O", "C", "C", "C", "C", "O", "O", "O", "O", "O", "O", "O", "O", "O", "O", "O", "O", "O", "O", "O", "O", "O", "O", "O", "O", "Mg", "Mg", "Mg", "Mg", "C", "C", "C", "C", "Mg", "Mg", "Mg", "Mg", "C", "C", "C", "C", "O", "O", "O", "O", "O", "O", "O", "O", "O", "O", "O", "O", "O", "O", "O", "O", "O", "O", "O", "O", "O", "O", "O", "O", "Mg", "Mg", "Mg", "Mg", "C", "C", "C", "C", "Mg", "Mg", "Mg", "Mg", "C", "C", "C", "C", "O", "O", "O", "O", "O", "O", "O", "O", "O", "O", "O", "O", "O", "O", "O", "O", "O", "O", "O", "O", "O", "O", "O", "O", "Mg", "Mg", "Mg", "Mg", "C", "C", "C", "C", "Mg", "Mg", "Mg", "Mg", "C", "C", "C", "C", "O", "O", "O", "O", "O", "O", "O", "O", "O", "O", "O", "O", "O", "O", "O", "O", "Tl", "Tl", "Tl", "Tl", "Tl", "Tl", "Tl", "Tl", "Tl", "Tl", "Tl", "Tl", "Tl", "Tl", "Tl", "Tl", "Tl", "Tl", "Tl", "Tl", "Tl", "Tl", "Tl", "Tl", "Tl", "Tl", "Tl", "Tl", "Tl", "Tl", "Tl", "Tl", "Tl", "Tl", "Tl", "Tl", "Tl", "Tl", "Tl", "Tl", "Tl", "Tl", "Tl", "Tl", "Tl", "Tl", "Tl", "Tl"], "positions_angstrom": [[2.36, -11.353, 5.5], [-0.12, -7.448, 5.5], [-2.6, -3.544, 5.5], [4.841, -15.257, 5.5], [6.199, -10.607, 5.5], [3.719, -6.702, 5.5], [1.239, -2.798, 5.5], [8.68, -14.511, 5.5], [3.18, -14.46, 6.334], [0.7, -10.555, 6.334], [-1.781, -6.651, 6.334], [-4.261, -2.746, 6.334], [3.416, -11.482, 6.169], [0.936, -7.577, 6.169], [-1.545, -3.673, 6.169], [5.896, -15.386, 6.169], [6.216, -12.449, 6.333], [3.736, -8.545, 6.333], [1.256, -4.64, 6.333], [8.696, -16.354, 6.333], [-0.305, -12.398, 6.12], [-2.785, -8.493, 6.12], [-5.265, -4.589, 6.12], [2.176, -16.302, 6.12], [0.385, -13.501, 6.169], [-2.095, -9.597, 6.169], [-4.575, -5.692, 6.169], [2.866, -17.406, 6.169], [4.121, -12.576, 6.12], [1.641, -8.671, 6.12], [-0.839, -4.767, 6.12], [6.602, -16.48, 6.12], [1.434, -13.537, 6.952], [-1.046, -9.633, 6.952], [-3.526, -5.728, 6.952], [3.915, -17.442, 6.952], [3.829, -10.517, 6.953], [1.349, -6.612, 6.953], [-1.131, -2.708, 6.953], [6.31, -14.421, 6.953], [6.139, -11.766, 8.246], [3.659, -7.862, 8.246], [1.178, -3.957, 8.246], [8.619, -15.671, 8.246], [1.286, -10.917, 8.247], [-1.194, -7.012, 8.247], [-3.675, -3.108, 8.247], [3.766, -14.821, 8.247], [4.396, -10.891, 8.938], [1.916, -6.986, 8.938], [-0.565, -3.082, 8.938], [6.876, -14.795, 8.938], [7.189, -11.869, 8.981], [4.709, -7.964, 8.981], [2.228, -4.06, 8.981], [9.669, -15.774, 8.981], [1.338, -12.867, 8.938], [-1.143, -8.962, 8.938], [-3.623, -5.058, 8.938], [3.818, -16.771, 8.938], [4.12, -13.827, 8.982], [1.639, -9.923, 8.982], [-0.841, -6.018, 8.982], [-3.321, -2.114, 8.982], [3.431, -12.744, 8.958], [0.95, -8.84, 8.958], [-1.53, -4.935, 8.958], [5.911, -16.649, 8.958], [5.396, -9.048, 8.958], [2.916, -5.144, 8.958], [0.436, -1.239, 8.958], [7.876, -12.953, 8.958], [2.678, -10.02, 9.723], [0.198, -6.115, 9.723], [-2.282, -2.211, 9.723], [5.159, -13.924, 9.723], [1.397, -14.792, 9.723], [-1.084, -10.888, 9.723], [-3.564, -6.983, 9.723], [3.877, -18.697, 9.723], [5.0, -11.267, 10.942], [2.521, -7.362, 10.942], [0.04, -3.456, 10.942], [7.482, -15.17, 10.943], [1.254, -12.161, 10.942], [-1.228, -8.257, 10.942], [-3.705, -4.351, 10.942], [3.734, -16.066, 10.942], [2.012, -15.174, 11.681], [-0.471, -11.271, 11.679], [-2.947, -7.365, 11.684], [-5.426, -3.46, 11.683], [2.284, -12.244, 11.69], [-0.197, -8.34, 11.688], [-2.674, -4.433, 11.687], [4.766, -16.148, 11.688], [5.076, -13.204, 11.684], [2.592, -9.302, 11.68], [0.115, -5.394, 11.683], [7.557, -17.106, 11.684], [5.361, -10.3, 11.69], [2.882, -6.395, 11.691], [0.404, -2.489, 11.689], [7.846, -14.203, 11.689], [4.68, -9.214, 11.744], [2.201, -5.309, 11.746], [-0.277, -1.403, 11.746], [7.164, -13.117, 11.746], [2.977, -13.323, 11.744], [0.496, -9.419, 11.742], [-1.981, -5.512, 11.744], [5.46, -17.225, 11.744], [6.418, -10.417, 12.422], [3.938, -6.513, 12.425], [1.461, -2.606, 12.421], [8.903, -14.319, 12.42], [2.625, -11.239, 12.423], [0.146, -7.335, 12.42], [-2.331, -3.427, 12.419], [5.108, -15.141, 12.419], [0.091, -11.639, 13.742], [-2.387, -7.726, 13.748], [-4.858, -3.819, 13.75], [2.575, -15.538, 13.749], [4.983, -12.545, 13.749], [2.495, -8.638, 13.743], [0.022, -4.73, 13.75], [7.47, -16.441, 13.751], [3.232, -11.605, 14.299], [0.742, -7.688, 14.298], [-1.728, -3.783, 14.294], [5.714, -15.494, 14.294], [6.02, -12.57, 14.534], [3.533, -8.67, 14.521], [1.058, -4.76, 14.534], [8.508, -16.47, 14.535], [0.204, -13.629, 14.3], [-2.281, -9.71, 14.3], [-4.746, -5.81, 14.295], [2.689, -17.524, 14.295], [2.987, -14.589, 14.535], [0.502, -10.688, 14.523], [-1.97, -6.777, 14.534], [-4.445, -2.868, 14.536], [2.291, -13.494, 14.613], [-0.191, -9.592, 14.601], [-2.663, -5.678, 14.606], [4.779, -17.39, 14.61], [4.23, -9.764, 14.6], [1.753, -5.856, 14.611], [-0.717, -1.948, 14.61], [6.72, -13.665, 14.607], [1.563, -10.831, 15.204], [-0.912, -6.922, 15.213], [-3.384, -3.009, 15.212], [4.051, -14.73, 15.21], [6.338, -11.551, 15.212], [3.857, -7.648, 15.2], [1.385, -3.738, 15.207], [8.832, -15.449, 15.209], [1.067, -10.204, 18.019], [-2.014, -12.162, 18.022], [1.22, -13.776, 18.22], [4.212, -15.522, 18.097], [-1.868, -15.724, 18.219], [1.09, -17.442, 18.177], [4.109, -19.188, 18.052], [7.468, -20.786, 18.167], [1.096, -21.199, 18.065], [4.419, -22.714, 18.093], [-2.166, -8.615, 18.238], [-5.269, -10.536, 18.203], [-0.262, -8.327, 20.949], [-3.335, -10.314, 20.946], [-0.12, -11.874, 20.906], [3.129, -13.539, 20.943], [-3.199, -13.854, 20.912], [0.03, -15.454, 20.946], [3.148, -17.14, 20.924], [6.251, -18.795, 20.899], [0.09, -19.1, 20.922], [3.192, -20.748, 20.905], [6.392, -22.376, 20.933], [3.321, -24.303, 20.927], [0.895, -10.18, 23.587], [-2.178, -12.133, 23.587], [1.012, -13.76, 23.587], [4.202, -15.386, 23.587], [-2.061, -15.712, 23.587], [1.129, -17.339, 23.587], [4.319, -18.965, 23.587], [7.509, -20.592, 23.587], [1.246, -20.918, 23.587], [4.436, -22.544, 23.587], [-2.295, -8.554, 23.587], [-5.368, -10.506, 23.587], [-0.207, -8.445, 26.345], [-3.281, -10.397, 26.345], [-0.09, -12.024, 26.345], [3.1, -13.651, 26.345], [-3.164, -13.976, 26.345], [0.026, -15.603, 26.345], [3.217, -17.23, 26.345], [6.407, -18.857, 26.345], [0.143, -19.182, 26.345], [3.334, -20.809, 26.345], [6.524, -22.436, 26.345], [3.45, -24.388, 26.345]]}, "structure_relaxed_by_DFT": {"cell_angstrom": [[-6.146, -3.904, 0.0], [9.921, -15.618, 0.0], [0.0, 0.0, 31.845]], "elements": ["O", "O", "O", "O", "O", "O", "O", "O", "Mg", "Mg", "Mg", "Mg", "C", "C", "C", "C", "Mg", "Mg", "Mg", "Mg", "O", "O", "O", "O", "C", "C", "C", "C", "O", "O", "O", "O", "O", "O", "O", "O", "O", "O", "O", "O", "O", "O", "O", "O", "O", "O", "O", "O", "Mg", "Mg", "Mg", "Mg", "C", "C", "C", "C", "Mg", "Mg", "Mg", "Mg", "C", "C", "C", "C", "O", "O", "O", "O", "O", "O", "O", "O", "O", "O", "O", "O", "O", "O", "O", "O", "O", "O", "O", "O", "O", "O", "O", "O", "Mg", "Mg", "Mg", "Mg", "C", "C", "C", "C", "Mg", "Mg", "Mg", "Mg", "C", "C", "C", "C", "O", "O", "O", "O", "O", "O", "O", "O", "O", "O", "O", "O", "O", "O", "O", "O", "O", "O", "O", "O", "O", "O", "O", "O", "Mg", "Mg", "Mg", "Mg", "C", "C", "C", "C", "Mg", "Mg", "Mg", "Mg", "C", "C", "C", "C", "O", "O", "O", "O", "O", "O", "O", "O", "O", "O", "O", "O", "O", "O", "O", "O", "Tl", "Tl", "Tl", "Tl", "Tl", "Tl", "Tl", "Tl", "Tl", "Tl", "Tl", "Tl", "Tl", "Tl", "Tl", "Tl", "Tl", "Tl", "Tl", "Tl", "Tl", "Tl", "Tl", "Tl", "Tl", "Tl", "Tl", "Tl", "Tl", "Tl", "Tl", "Tl", "Tl", "Tl", "Tl", "Tl", "Tl", "Tl", "Tl", "Tl", "Tl", "Tl", "Tl", "Tl", "Tl", "Tl", "Tl", "Tl"], "positions_angstrom": [[2.36, -11.353, 5.5], [-0.12, -7.448, 5.5], [-2.6, -3.544, 5.5], [4.841, -15.257, 5.5], [6.199, -10.607, 5.5], [3.719, -6.702, 5.5], [1.239, -2.798, 5.5], [8.68, -14.511, 5.5], [3.18, -14.46, 6.334], [0.7, -10.555, 6.334], [-1.781, -6.651, 6.334], [-4.261, -2.746, 6.334], [3.416, -11.482, 6.169], [0.936, -7.577, 6.169], [-1.545, -3.673, 6.169], [5.896, -15.386, 6.169], [6.216, -12.449, 6.333], [3.736, -8.545, 6.333], [1.256, -4.64, 6.333], [8.696, -16.354, 6.333], [-0.305, -12.398, 6.12], [-2.785, -8.493, 6.12], [-5.265, -4.589, 6.12], [2.176, -16.302, 6.12], [0.385, -13.501, 6.169], [-2.095, -9.597, 6.169], [-4.575, -5.692, 6.169], [2.866, -17.406, 6.169], [4.121, -12.576, 6.12], [1.641, -8.671, 6.12], [-0.839, -4.767, 6.12], [6.602, -16.48, 6.12], [1.434, -13.537, 6.952], [-1.046, -9.633, 6.952], [-3.526, -5.728, 6.952], [3.915, -17.442, 6.952], [3.829, -10.517, 6.953], [1.349, -6.612, 6.953], [-1.131, -2.708, 6.953], [6.31, -14.421, 6.953], [6.139, -11.766, 8.246], [3.659, -7.862, 8.246], [1.178, -3.957, 8.246], [8.619, -15.671, 8.246], [1.286, -10.917, 8.247], [-1.194, -7.012, 8.247], [-3.675, -3.108, 8.247], [3.766, -14.821, 8.247], [4.396, -10.891, 8.938], [1.916, -6.986, 8.938], [-0.565, -3.082, 8.938], [6.876, -14.795, 8.938], [7.189, -11.869, 8.981], [4.709, -7.964, 8.981], [2.228, -4.06, 8.981], [9.669, -15.774, 8.981], [1.338, -12.867, 8.938], [-1.143, -8.962, 8.938], [-3.623, -5.058, 8.938], [3.818, -16.771, 8.938], [4.12, -13.827, 8.982], [1.639, -9.923, 8.982], [-0.841, -6.018, 8.982], [-3.321, -2.114, 8.982], [3.431, -12.744, 8.958], [0.95, -8.84, 8.958], [-1.53, -4.935, 8.958], [5.911, -16.649, 8.958], [5.396, -9.048, 8.958], [2.916, -5.144, 8.958], [0.436, -1.239, 8.958], [7.876, -12.953, 8.958], [2.678, -10.02, 9.723], [0.198, -6.115, 9.723], [-2.282, -2.211, 9.723], [5.159, -13.924, 9.723], [1.397, -14.792, 9.723], [-1.084, -10.888, 9.723], [-3.564, -6.983, 9.723], [3.877, -18.697, 9.723], [5.009, -11.268, 10.913], [2.529, -7.364, 10.915], [0.048, -3.459, 10.913], [7.49, -15.173, 10.913], [1.257, -12.151, 10.915], [-1.224, -8.247, 10.912], [-3.704, -4.342, 10.914], [3.737, -16.057, 10.913], [2.012, -15.178, 11.704], [-0.47, -11.275, 11.704], [-2.947, -7.37, 11.703], [-5.427, -3.464, 11.705], [2.29, -12.246, 11.667], [-0.191, -8.341, 11.664], [-2.67, -4.436, 11.664], [4.771, -16.15, 11.663], [5.07, -13.201, 11.704], [2.589, -9.3, 11.705], [0.11, -5.393, 11.704], [7.552, -17.106, 11.705], [5.363, -10.293, 11.666], [2.883, -6.388, 11.666], [0.403, -2.484, 11.664], [7.844, -14.198, 11.664], [4.675, -9.209, 11.693], [2.195, -5.304, 11.693], [-0.284, -1.399, 11.694], [7.158, -13.113, 11.691], [2.98, -13.329, 11.693], [0.498, -9.424, 11.693], [-1.98, -5.518, 11.691], [5.46, -17.232, 11.694], [6.409, -10.4, 12.404], [3.928, -6.495, 12.406], [1.451, -2.591, 12.4], [8.891, -14.306, 12.402], [2.638, -11.254, 12.407], [0.157, -7.348, 12.401], [-2.323, -3.442, 12.403], [5.119, -15.156, 12.4], [0.092, -11.649, 13.681], [-2.381, -7.739, 13.678], [-4.865, -3.834, 13.686], [2.575, -15.555, 13.684], [4.976, -12.533, 13.68], [2.487, -8.633, 13.682], [0.01, -4.724, 13.685], [7.457, -16.441, 13.686], [3.24, -11.619, 14.334], [0.751, -7.71, 14.323], [-1.725, -3.804, 14.323], [5.72, -15.519, 14.317], [6.024, -12.574, 14.457], [3.54, -8.668, 14.452], [1.065, -4.763, 14.454], [8.507, -16.476, 14.462], [0.187, -13.614, 14.329], [-2.293, -9.699, 14.33], [-4.767, -5.798, 14.318], [2.671, -17.516, 14.321], [2.988, -14.583, 14.452], [0.504, -10.683, 14.453], [-1.972, -6.773, 14.456], [-4.451, -2.868, 14.463], [2.28, -13.495, 14.51], [-0.198, -9.59, 14.513], [-2.678, -5.681, 14.508], [4.764, -17.394, 14.52], [4.229, -9.768, 14.513], [1.749, -5.867, 14.511], [-0.725, -1.96, 14.519], [6.713, -13.678, 14.509], [1.564, -10.81, 15.123], [-0.917, -6.898, 15.129], [-3.392, -2.995, 15.129], [4.054, -14.7, 15.112], [6.362, -11.567, 15.13], [3.876, -7.653, 15.118], [1.412, -3.75, 15.114], [8.841, -15.463, 15.129], [0.912, -10.139, 17.973], [-2.108, -12.171, 18.051], [1.076, -13.724, 17.972], [4.171, -15.44, 18.02], [-2.018, -15.725, 17.936], [1.109, -17.352, 17.967], [4.286, -19.055, 17.963], [7.498, -20.656, 17.946], [1.176, -20.967, 17.953], [4.373, -22.58, 17.986], [-2.29, -8.566, 17.977], [-5.316, -10.506, 17.994], [-0.287, -8.365, 20.621], [-3.316, -10.331, 20.632], [-0.092, -11.966, 20.645], [3.072, -13.574, 20.618], [-3.205, -13.951, 20.624], [-0.029, -15.508, 20.583], [3.155, -17.21, 20.632], [6.355, -18.813, 20.606], [0.109, -19.117, 20.63], [3.253, -20.758, 20.628], [6.455, -22.381, 20.602], [3.38, -24.354, 20.622], [0.898, -10.207, 23.167], [-2.176, -12.159, 23.167], [1.014, -13.786, 23.167], [4.205, -15.413, 23.167], [-2.059, -15.738, 23.167], [1.131, -17.365, 23.167], [4.322, -18.992, 23.167], [7.512, -20.619, 23.167], [1.248, -20.944, 23.167], [4.438, -22.571, 23.167], [-2.292, -8.58, 23.167], [-5.366, -10.532, 23.167], [-0.205, -8.472, 25.925], [-3.278, -10.424, 25.925], [-0.088, -12.051, 25.925], [3.102, -13.678, 25.925], [-3.161, -14.003, 25.925], [0.029, -15.63, 25.925], [3.219, -17.257, 25.925], [6.409, -18.884, 25.925], [0.146, -19.209, 25.925], [3.336, -20.836, 25.925], [6.526, -22.463, 25.925], [3.453, -24.415, 25.925]]}, "notes_on_the_results": {"why_null": "Values of contact_angle_degrees that aren't known to be sound are left out."}, "run_times": ["search of a film's placings with PET-MAD (208 atoms): 175 s on 16 vCPUs (AMD EPYC).", "r²SCAN+rVV10 relaxation of a slab, 5 runs (48 to 208 atoms): 60 to 999 s each on 16 vCPUs (AMD EPYC, Intel Xeon).", "r²SCAN+rVV10 relaxation of a joined cell (208 atoms): 391 s on 32 vCPUs (AMD EPYC).", "r²SCAN+rVV10 relaxation of a bare slab, 2 runs (160 atoms): 211 to 213 s each on 16 vCPUs (AMD EPYC).", "r²SCAN+rVV10 relaxation of a bare film in the DFT code, 2 runs (48 atoms): 105 to 124 s each on 16 vCPUs (AMD EPYC).", "r²SCAN+rVV10 single point of a crystal (10 atoms): 14 s on 16 vCPUs (Intel Xeon).", "HSE06 single point of a crystal (10 atoms): 12 s on 16 vCPUs (AMD EPYC).", "r²SCAN+rVV10 single point of a joined cell (208 atoms): 69 s on 32 vCPUs (AMD EPYC)."]}